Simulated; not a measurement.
{"formula": "ScIr", "space_group": "Pm-3m", "property": "relaxed structure and ground state", "method": {"name": "PBEsol", "program": "dft", "in_general": "The crystal is relaxed with density functional theory in a plane-wave PAW code, using PBEsol, a GGA functional, with spin. DFT starts from a learned potential's guess (PET-MAD or PET-OMat) where that lies near the starting structure, and from the starting structure too where the guess goes far. A few collinear magnetic orders are tried wherever a moment survives, and the relaxation keeps the starting symmetry unless such an order lowers it. All this is at 0 K, for perfectly ordered crystals, without zero-point energy, spin–orbit coupling, a Hubbard U or long-range dispersion forces."}, "structure": {"cell": {"a": 3.189}, "sites": [["Sc", "1a", 0, 0, 0], ["Ir", "1b", 0.5, 0.5, 0.5]], "relaxed_in": "PBEsol", "starting_structure": "a measured one from the Crystallography Open Database", "before_relaxation": {"space_group": "Pm-3m", "cell": {"a": 3.206}, "sites": [["Sc", "1a", 0, 0, 0], ["Ir", "1b", 0.5, 0.5, 0.5]]}}, "values": {"volume_Å3_per_atom": 16.22, "density_g_per_cm3": 12.14, "formation_energy_eV_per_atom": -1.007, "band_gap_eV": 0.0, "magnetic_order": "none"}, "measured": ["Measured at an unlisted temperature: a = 3.206 Å (Transactions of the Metallurgical Society of AIME 224, 1082, 1962; COD 1537629). The relaxed volume is 1.6% smaller."], "notes_on_the_results": {"notes": ["Relaxed ScIr: space group Pm-3m, 2 atoms in the primitive cell, 16.22 Å³ per atom, 12.14 g/cm³", "Neighbours: Sc has 8 Ir at 2.76 Å and 6 Sc at 3.19 Å. Ir has 8 Sc at 2.76 Å and 6 Ir at 3.19 Å.", "Formation energy: −1.007 eV per atom, from hcp Sc (space group P6_3/mmc) and fcc Ir (space group Fm-3m).", "Magnetism: no moments. No lower state came from starting with parallel spins.", "Band gap (PBEsol): none, as the valence and conduction bands overlap, by at least 0.61 eV. The density of states at the Fermi level, averaged over about 0.1 eV, is 0.22 per eV per atom."]}, "run_times": {"this_calculation": ["PBEsol single point, 4 runs (2 atoms): from 1 s (13×13×13 k-mesh, light settings) to 3 s (13×13×13 k-mesh, spin-polarised, light settings) on 4 vCPUs (Intel Xeon), summing to 9 s.", "PBEsol relaxation, 2 runs (2 atoms): 7 s (2,916 k-points, 5 steps) and 10 s (6,912 k-points, 4 steps) on 4 vCPUs.", "PBEsol single point with band energies, 4 runs (2 atoms, 1,372 k-points): from 1 s (bands at 12 k-points) to 6 s (bands at 739 k-points) on 4 vCPUs, summing to 10 s.", "Together these used 2.4 vCPU-minutes."]}}